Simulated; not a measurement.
{"formula": "GdPS", "space_group": "Pnma", "property": "lattice thermal conductivity", "of": {"temperature_K": 300}, "method": {"name": "the phonons' Boltzmann equation with three-phonon, four-phonon and isotope scattering but none by spins, and wave-like tunnelling between branches, on forces from r²SCAN", "program": "The DFT code, phono3py 4.13 and FourPhonon 1.3, with our own scripts for the force constants", "known_error": "In our test of r²SCAN near 300 K on 44 crystals that are bonded in three dimensions, it lay typically 13% above single crystals' measured values and 50% above polycrystals', and one in ten was off by a factor of 2. None of those was a metal or a magnet, or held hydrogen."}, "notes": ["The conductivity is a mean over directions, for the perfect lattice as it is at 0 K, whether or not that survives to this temperature.", "The strongest bonds set the cubic forces' share, which says little of a loosely held atom.", "The carriers' medians are weighted by the heat that each mode carries, and that of the free path needn't be the product of the other two. These medians follow whichever modes still carry the heat, so more scattering can raise them.", "The carriers' speed along a direction is only its part that way, and the figures that name no direction are of the mean.", "Branches are counted from the lowest at each wavevector.", "The phonons' mesh has 243 wavevectors, and a listed mode's share of the heat is that of all its equivalent wavevectors together. The modes nearest Γ also stand for the longer waves that the mesh misses, so their shares, and those of the lowest frequencies, depend on the mesh.", "Tunnelling between branches is in the conductivity, and is left out of the shares of the heat and of the medians.", "An element's sites are numbered in the order in which the structure lists them.", "The heat capacity and the diffusivity too are the vibrations' alone.", "Wavevectors q are in the reciprocal axes of the conventional cell.", "The remaining notes are on the crystal's structure and ground state.", "r²SCAN can choose the wrong magnetic order, or give one to a crystal that really has none."], "caution": "Some of these results are doubtful; see the notes after them.", "structure": {"cell": {"a": 5.442, "b": 5.391, "c": 16.828}, "sites": [["Gd", "4c", 0.0133, 0.25, 0.1475], ["Gd", "4c", 0.4852, 0.25, 0.8621], ["P", "8d", 0.2011, 0.5408, 0.9971], ["S", "4c", 0.0096, 0.25, 0.317], ["S", "4c", 0.4865, 0.25, 0.6889]], "relaxed_in": "r²SCAN", "starting_structure": "a measured one from the Crystallography Open Database"}, "values": {"conductivity_W_per_m_K": 6.3, "conductivity_by_axis_W_per_m_K": {"a": 6.9, "b": 8.7, "c": 3.4}, "isotopically_pure_conductivity_W_per_m_K": 6.4, "conductivity_in_100_nm_grains_W_per_m_K": 4.2, "conductivity_by_axis_within_one_100_nm_grain_W_per_m_K": {"a": 4.6, "b": 6.0, "c": 1.9}, "frequency_below_which_heat_is_carried_in_100_nm_grains_cm-1": {"50%": 77, "90%": 179}, "percent_of_heat_by_the_lowest_three_branches_in_100_nm_grains": 34, "lattice_thermal_diffusivity_mm2_per_s": 3.5, "isochoric_heat_capacity_MJ_per_m3_K": 1.83, "heat_carriers": {"median_free_path_nm": 38, "median_speed_km_per_s": 2.5, "median_lifetime_ps": 15, "percent_of_heat_capacity_that_carries_half_the_heat": 1.8}, "heat_carriers_along_the_best_direction": {"median_speed_km_per_s": 2.0, "median_lifetime_ps": 13, "percent_of_heat_capacity_that_carries_half_the_heat": 1.6}, "heat_carriers_along_the_worst_direction": {"median_speed_km_per_s": 1.9, "median_lifetime_ps": 24, "percent_of_heat_capacity_that_carries_half_the_heat": 0.34}, "frequency_below_which_heat_is_carried_cm-1": {"50%": 64, "90%": 144}, "percent_of_heat_by_frequency_cm-1": {"0 to 25": 9, "25 to 50": 29, "50 to 75": 22, "75 to 100": 16, "100 to 125": 8, "125 to 150": 7, "150 to 175": 2, "175 to 200": 2, "200 to 225": 1, "225 to 250": 1, "over 250": 4}, "percent_of_heat_by_branch": {"1": 19, "2": 17, "3": 12, "4": 5, "5": 8, "6": 5, "7 to 72": 36}, "modes_that_carry_the_most_heat": [{"branch": 5, "at": "q = (1/9, 1/9, 1/3)", "equivalent_wavevectors": 8, "frequency_cm-1": 56, "speed_km_per_s": 4.4, "lifetime_ps": 24, "percent_of_heat": 2.9}, {"branch": 3, "at": "q = (1/9, 1/9, 0)", "equivalent_wavevectors": 4, "frequency_cm-1": 48, "speed_km_per_s": 4.7, "lifetime_ps": 33, "percent_of_heat": 2.6}, {"branch": 2, "at": "q = (0, 1/9, 0)", "equivalent_wavevectors": 2, "frequency_cm-1": 20, "speed_km_per_s": 2.9, "lifetime_ps": 120, "percent_of_heat": 2.0}, {"branch": 2, "at": "q = (1/9, 0, 0)", "equivalent_wavevectors": 2, "frequency_cm-1": 19, "speed_km_per_s": 2.8, "lifetime_ps": 120, "percent_of_heat": 2.0}, {"branch": 1, "at": "q = (1/9, 1/9, 1/3)", "equivalent_wavevectors": 8, "frequency_cm-1": 34, "speed_km_per_s": 2.8, "lifetime_ps": 39, "percent_of_heat": 2.0}, {"branch": 2, "at": "q = (0, 1/9, 1/3)", "equivalent_wavevectors": 4, "frequency_cm-1": 31, "speed_km_per_s": 3.2, "lifetime_ps": 43, "percent_of_heat": 1.6}, {"branch": 1, "at": "q = (0, 1/9, 0)", "equivalent_wavevectors": 2, "frequency_cm-1": 19, "speed_km_per_s": 2.6, "lifetime_ps": 100, "percent_of_heat": 1.5}, {"branch": 1, "at": "q = (0, 1/9, 1/3)", "equivalent_wavevectors": 4, "frequency_cm-1": 26, "speed_km_per_s": 2.7, "lifetime_ps": 55, "percent_of_heat": 1.5}], "heat_capacity_weighted_anharmonic_linewidth_percent_of_frequency": 0.91, "cubic_forces_at_classical_thermal_displacements_percent_of_harmonic": 17, "four_phonon_percent_of_heat_carrying_phonons_scattering": 4, "tunnelling_percent_of_conductivity": 3}, "ground_state": {"method": "r²SCAN", "program": "dft", "energy_above_hull_meV_per_atom": 0, "magnetic_order": "antiferromagnetic"}, "notes_on_the_results": {"notes": ["The force constants were fitted to the forces in 30 randomly displaced supercells, without the long-range forces of Born charges, which couldn't be calculated.", "The forces are those of the antiferromagnetic state that was calculated, at 0 K. Its spins then have less symmetry than the crystal, so the fit averages the force constants over their domains, and misses the harmonic forces by 1.6%. Heat that the spins carry is left out, and so is their scattering of phonons. That scattering would lower the lattice's part, above all where the spins are disordered. In our test at 300 K, MnF₂, MnO and MnTe, and NiO and Fe₂O₃ with a U, came out at 0.7 to 1.4 times their measured conductivities, but Cr₂O₃ at 3.4 times.", "The conductivity would be 5% higher without four-phonon scattering, and 1% lower in the relaxation-time approximation.", "Our own correction for the longest sound waves, which phono3py's mesh samples poorly, gives 12% of the conductivity.", "The grains' walls are taken to scatter every phonon. The conductivity in grains includes 0.16 W/(m K) of tunnelling, which was calculated again with the walls' scattering added to the modes' widths. The values by axis within one grain include tunnelling.", "By the fitted force constants, the lowest optical mode at Γ is 44 cm⁻¹, moving the atoms mostly along b, with 83% of its kinetic energy on Gd (42% on Gd2 and 42% on Gd1) and 16% on S; and the lowest mode of the waves that double the cell, at q = (0, 0, 1/2), is 26 cm⁻¹, moving the atoms mostly along a, with 74% of its kinetic energy on Gd (37% on Gd2 and 37% on Gd1), 14% on S and 12% on P. Under 40 cm⁻¹ the fit can be off by tens of cm⁻¹, and can hide a weak instability. A mode can be low because its atoms are heavy, so these shares needn't show which atom is held most loosely.", "A separate calculation of its harmonic spectrum, by frozen waves, found no imaginary mode at its own wavevectors.", "The remaining notes are on the crystal's structure and ground state.", "Learned potentials relaxed some other structures of this formula and put them higher, and DFT didn't calculate them, so one may still be lower.", "At its size, the gap in r²SCAN is typically 20 to 40% too narrow, by our tests, and can be under half the real one."]}, "run_times": {"this_property": ["Drawing of randomly displaced supercells: 4 s on 4 vCPUs (AMD EPYC).", "r²SCAN single point, 32 runs (spin-polarised): from 68 s (144 atoms, 2 k-points) to 6.7 min (144 atoms, 12 k-points) on 16 vCPUs (AMD EPYC), summing to 88 min.", "r²SCAN single point, 2 runs (240 atoms, 2×2×2 k-mesh, spin-polarised): 8.7 to 11 min each on 32 vCPUs (Intel Xeon).", "PBEsol single point, 3 runs (48 atoms, spin-polarised): from 18 s (16 k-points) to 53 s (64 k-points) on 16 vCPUs (AMD EPYC), summing to 1.7 min.", "PBEsol relaxation (48 atoms, 18 k-points, spin-polarised, 8 steps): 74 s on 16 vCPUs (AMD EPYC).", "PBEsol single point with band energies, 2 runs (48 atoms, 50 k-points, spin-polarised): 62 s (bands at 15 k-points) and 2.0 min (bands at 70 k-points) on 16 vCPUs (AMD EPYC).", "phono3py and FourPhonon, phonon Boltzmann transport with three-phonon scattering and randomly sampled four-phonon processes, after a fit of force constants to given forces (24 atoms, 243 three-phonon q-points): 5.2 min on 16 vCPUs (AMD EPYC).", "Together these used 37 vCPU-hours."]}}